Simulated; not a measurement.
{"property": "capture of carriers at a defect's level", "host": "β-Ga₂O₃", "formula": "Ga2O3", "space_group": "C2/m", "defect": "S on a site of O next to an interstitial Li", "symbol": "S_O–Li_i", "level": "(+3/+2)", "lies_on": "site 1 of O's 3 kinds (3 Ga at a mean 1.91 Å in the crystal)", "series": ["Capture at the levels of S_O–Li_i in β-Ga₂O₃", "Capture at the (+3/+2) level of S_O in β-Ga₂O₃, alone and with a neighbouring defect", "Capture at the (+3/+2) level of Li_i in β-Ga₂O₃, alone and with a neighbouring defect"], "method": "Every value is calculated by DFT, and not measured, in our plane-wave PAW DFT code. Each is under its method's name: the screened hybrid HSE06; DD-r²SCAN, which is r²SCAN with a share of 1/ε∞ = 0.265 of unscreened exact exchange; the middle-range hybrid HISS; or plain r²SCAN, whose gap is too narrow. The cell has 170 sites, on r²SCAN's lattice, with one mean-value k-point and smooth cutoffs centred on 510 eV (HSE06 and HISS) and 540 eV (DD-r²SCAN and r²SCAN). Each charge's start came from a search of many sites, shapes and spins in r²SCAN and HSE06, on an earlier build. HSE06 relaxed those starts. To find two states that a downhill path joins, one charge's structure is then given the other charge and relaxed. Each method relaxed both states at those spins, and followed each along the line through the minima, with closed shells kept unpolarised. Lower electronic states were searched for at both minima's structures, and not at the other points. The points take a looser SCF tolerance than the default, which moved a test's energy by under 0.2 meV. Where the carrier leaves its orbital on the defect, the difference of the two curves is extended as a straight line. Levels have Kumagai and Oba's correction (Phys. Rev. B 89, 195205), and count from that method's own band edges. The ions beyond the cell are added, as a second vibration that a point charge displaces, to the relaxation energies, Huang–Rhys factors, light, barriers and cross-sections. Cross-sections follow Alkauskas, Yan and Van de Walle (Phys. Rev. B 90, 075202), on each method's anharmonic curves. All take HSE06's electron–phonon coupling with the bands within 26 meV of the edge, uncorrected for the cell's charge, and a point charge's Sommerfeld factor at HSE06's harmonic mean mass. That analysis is by our own code. There is no spin–orbit coupling, dispersion term, vibrational entropy or narrowing of the gap by vibrations.", "lab_check": {"result": "This kind missed most of the marks that were set before it was compared with measurements. Only its levels passed. The figures are HSE06's, mostly for Si, Ge and GaN, and no gate oxide or silicon nitride was checked.", "levels": "Passed in HSE06 and DD-r²SCAN, and missed in the other two. 55 of 57 were found, and missed by 0.13 eV on average (10% of the gap), and by up to 0.67. DD-r²SCAN's missed by 0.13, HISS's by 0.18 and r²SCAN's by 0.28. Differences within a host missed by 0.14 eV, which is 90% of their mean size, though those over 0.2 eV had the right sign in 93% of pairs. The only three in oxides (Ga₂O₃ and ZnO) were all about 0.4 eV too shallow (34 to 71% of their depth). HSE06's gaps of GaN and AlN are 8% too narrow, and the other hybrids' 5 to 16% too wide. Oxides' gaps may be further off.", "relaxation_energies": "Missed. 20 were too large by 0.17 eV on average (53% of the measured mean), as an offset and not a factor, and the other hybrids' were larger still. In GaN about 0.07 eV of that comes from how the measured ones are defined. Changes within a host were good to 28%, and those over 0.1 eV had the right sign in 96% of pairs. Ten phonon energies were 37% too low, largely as they leave out the ions beyond the cell.", "light": "Missed. All 16 energies were too low, by 0.45 eV on average (17%; DD-r²SCAN's missed by 12% and HISS's by 11%) and by up to 1.3 in ZnO, though changes over 0.2 eV within a host all had the right sign. Ten widths in GaN were within 11% on average, but their order was unreliable.", "cross_sections": "Missed badly. 30 of 44 got a value. The 16 that release under three times their relaxation energy were off by a median factor of 10, and by up to 10⁵. The other 14 were off by a median factor of about 6,000, and by up to 10¹⁰ or more, nearly all too low, as were all 7 at attractive centres.", "barriers": "Missed. The cross-sections' own had a value for only 11, which missed by 0.02 eV on average, or as much as their size. Of the 16 classical barriers on the curves, 8 were under 0.1 eV, and the rest were 0.12 to 2.3 eV. So a high barrier or a small cross-section here doesn't show that the real capture is slow."}, "known_error": "A random sample, of 69 levels of 25 defects, was repeated in HSE06 in a cell about twice as large, at one k-point. In gaps over 2 eV the levels moved by 0.3% of the gap on average, the relaxation energies by 1.5% of their mean and the barriers by 5% of theirs. In narrower gaps those were 1.3%, 7% and 27%, the last mostly in a few cases. Cross-sections typically moved under twofold, but at worst by over 10⁵ (in Ge). By the later, fuller set of those repeats, about one in nine distances between the minima, and one in seven Huang–Rhys factors, moved by 10% or more. Searching 26 crossings in all coordinates changed their barriers by about 20% of their mean, and lowered 5 by over 0.1 eV. In a small cell, VASP's HSE06 repeated 172 sums of the two relaxation energies to 0.3% of their mean in the wider gaps, and to 0.5% in the narrower. In one more it ended in another electronic state, and was 55% higher. A barrier that rests on an extended curve is rough. Searching 61 defects again, with three times the random moves, found a lower state at 7 of their 183 stable charges (4%).", "definitions": "Q is the mass-weighted distance along the straight line from the higher charge's minimum (x = 0) to the lower's (x = 1). A charge's relaxation energy is its energy at the other's structure above its own minimum. Its phonon energy is from the cell's curvature along Q about that minimum, and its Huang–Rhys factor counts the phonons in its relaxation. A barrier on the curves is the least classical energy at which the two states meet, with the carrier at its band's edge. Tunnelling or a crossing off the line can make a real activation energy far lower, and a repulsive centre's field adds to it. Marcus's is (released − λ)²/4λ, for the mean relaxation energy λ, where the two are within twofold. A capture is inverted if it releases more than the final charge's relaxation energy. Light's energies are vertical ones, between the level and that band's edge. They're given where they lie in the gap and both charges keep the carrier on the defect, and don't show that it glows. A width is at half height, for a Gaussian. It takes one vibration along the line for all those in the cell, and so is narrower than they would give wherever soft and stiff ones both take part. A cross-section is for direct capture by many phonons alone, into one final structure, and is the coefficient over √(3kT/m), with the density-of-states mass. It leaves out capture through excited or hydrogen-like states, other vibrations, Auger capture and light, so a real one can be far larger. The carrier is taken to be in its band, though many oxides trap holes by themselves. A host's atom between the sites, with an empty site beside it, has sometimes just swung aside by about 1 Å, with its bonds whole. A small v is a vacancy.", "notes_with_values_in_HSE06_unless_they_name_another_method": ["In this host HSE06 traps a hole with no defect, about 0.24 eV from its band's edge. So a defect binds one only by as much as its level is deeper than that.", "Some of these results are doubtful; see the notes after them."], "band_gap_eV": {"HSE06": 4.21, "DD-r²SCAN": 5.54, "HISS": 5.39, "r²SCAN": 3.02}, "level_above_valence_band_eV": {"HSE06": 1.86, "DD-r²SCAN": 2.43, "HISS": 2.53, "r²SCAN": 0.69}, "distance_between_the_minima_u½Å": {"HSE06": 5.56, "DD-r²SCAN": 5.85, "HISS": 5.94, "r²SCAN": 5.32}, "longest_move_of_an_atom_Å": {"HSE06": 0.8, "DD-r²SCAN": 0.83, "HISS": 0.84, "r²SCAN": 0.78}, "part_of_each_relaxation_energy_from_ions_beyond_the_cell_eV": 0.3, "states": [{"charge": 3, "net_spin_μB": 0, "structure_in_HSE06": "One Li lies between the sites, with 4 O at 1.74 to 2.24 Å and 4 Ga at 2.30 to 2.61 Å. One S lies 0.67 Å from a 3-fold site of O, with 1 O at 1.67 Å and 3 Ga at 2.25 to 2.67 Å. Those two atoms are 4.84 Å apart. Of the host's other atoms, these have drawn apart: O–Ga from 1.94 to 2.95 Å.", "relaxation_energy_eV": {"HSE06": 2.81, "DD-r²SCAN": 3.13, "HISS": 3.5, "r²SCAN": 1.74}, "phonon_energy_meV": {"HSE06": 65, "DD-r²SCAN": 67, "HISS": 70, "r²SCAN": 61}, "Huang_Rhys_factor": {"HSE06": 42.0, "DD-r²SCAN": 46.0, "HISS": 49.0, "r²SCAN": 27.0}}, {"charge": 2, "net_spin_μB": 1, "structure_in_HSE06": "One Li lies between the sites, with 4 O at 1.74 to 2.20 Å and 3 Ga at 2.29 to 2.61 Å. One S lies 0.36 Å from a 3-fold site of O, with 3 Ga at 2.24 to 2.37 Å and 3 O at 2.78 to 2.89 Å. Those two atoms are 4.64 Å apart.", "relaxation_is_a_rough_one_from_an_extended_curve_in": "HSE06, DD-r²SCAN, HISS and r²SCAN", "relaxation_energy_eV": {"HSE06": 2.53, "DD-r²SCAN": 2.83, "HISS": 2.89, "r²SCAN": 2.5}, "phonon_energy_meV": {"HSE06": 34, "DD-r²SCAN": 37, "HISS": 38, "r²SCAN": 35}, "Huang_Rhys_factor": {"HSE06": 69.0, "DD-r²SCAN": 73.0, "HISS": 73.0, "r²SCAN": 67.0}}], "electron_capture": {"reaction": "S_O–Li_i(+3) + e⁻ → S_O–Li_i(+2)", "centre": "attractive", "energy_released_eV": {"HSE06": 2.34, "DD-r²SCAN": 3.11, "HISS": 2.86, "r²SCAN": 2.33}, "barrier_rests_on_an_extended_curve_in": "HSE06, DD-r²SCAN, HISS and r²SCAN", "barrier_on_the_curves_eV": {"HSE06": 0.01, "DD-r²SCAN": 0.01, "HISS": 0.0, "r²SCAN": 0.01}, "Marcus's_barrier_eV": {"HSE06": 0.01, "DD-r²SCAN": 0.0, "HISS": 0.01, "r²SCAN": 0.01}, "no_cross_section": "No usable electron–phonon coupling was obtained."}, "hole_capture": {"reaction": "S_O–Li_i(+2) + h⁺ → S_O–Li_i(+3)", "centre": "repulsive", "energy_released_eV": {"HSE06": 1.86, "DD-r²SCAN": 2.43, "HISS": 2.53, "r²SCAN": 0.69}, "Marcus's_barrier_eV": {"HSE06": 0.06, "DD-r²SCAN": 0.03, "HISS": 0.04, "r²SCAN": 0.24}, "no_cross_section": "No usable electron–phonon coupling was obtained."}, "agreement_between_methods": {"the_level_lies": {"in the gap's lower half": "HSE06, DD-r²SCAN, HISS and r²SCAN"}, "the_lower_barrier_on_the_curves_is": {"the electron's": "HSE06, DD-r²SCAN, HISS and r²SCAN"}, "the_electron's_capture_is": {"not inverted": "HSE06, HISS and r²SCAN", "inverted": "DD-r²SCAN"}, "the_hole's_capture_is": {"not inverted": "HSE06, DD-r²SCAN, HISS and r²SCAN"}, "range_of_λ_among_the_hybrids_as_percent_of_its_mean": 18}, "atoms_in_HSE06": {"orbital_that_takes_the_carrier": "By Löwdin's projections at x = 0.43 and one k-point, which can make like atoms differ, it has 47% on S1 (mostly p) and 29% on O1 (mostly p), and 3% on the half of the atoms that is furthest from the defect.", "bonds_and_near_distances_that_change_most_Å_from_+3_to_+2": ["O1–S1 1.665 → 2.783", "O1–Ga8 2.946 → 1.974", "Ga5–S1 2.674 → 2.341", "O1–Ga7 2.194 → 1.952", "O7–Ga8 1.905 → 2.054", "Ga6–O1 1.952 → 1.852"], "columns": "atom | place at x = 0, in Å from the defect's middle | move to x = 1, in Å | moments at x = 0 and 1, in μB | Bader charges likewise", "nearest_atoms": ["Li1 | -0.23 -2.41 0.04 | -0.01 -0.02 -0.03 | 0.00 0.00 | 0.87 0.87", "S1 | 0.23 2.41 -0.04 | 0.25 -0.25 -0.10 | 0.00 0.61 | 0.01 -0.59", "O1 | -1.18 3.15 0.43 | -0.47 0.50 0.41 | 0.00 0.08 | -1.24 -1.30", "O2 | -1.80 -2.42 0.79 | 0.00 0.04 0.00 | 0.00 0.00 | -1.40 -1.40", "O3 | 0.81 -0.94 -0.36 | 0.03 -0.06 0.00 | 0.00 0.00 | -1.37 -1.38", "O4 | 0.84 -3.86 -0.34 | -0.01 -0.01 0.00 | 0.00 0.00 | -1.38 -1.38", "O5 | -0.79 -2.42 -2.12 | -0.01 0.00 0.01 | 0.00 0.00 | -1.36 -1.37", "Ga1 | 1.39 2.24 1.88 | 0.00 -0.04 0.03 | 0.00 0.01 | 1.88 1.89", "Ga2 | 1.28 -2.45 -1.69 | 0.03 -0.01 0.01 | 0.00 0.00 | 2.03 2.03", "Ga3 | 1.14 3.86 -1.66 | -0.03 -0.01 -0.01 | 0.00 0.02 | 1.97 1.98", "Ga4 | -2.34 -2.43 -1.02 | -0.01 0.02 0.00 | 0.00 0.00 | 1.95 1.95", "Ga5 | 1.10 0.49 -1.69 | 0.03 0.00 0.04 | 0.00 0.02 | 2.00 1.98", "O6 | -1.72 0.56 0.88 | 0.05 0.11 -0.04 | 0.00 0.09 | -1.33 -1.30", "Ga6 | -2.18 3.63 -1.18 | 0.04 0.06 0.23 | 0.00 0.01 | 1.98 1.98", "Ga7 | -2.03 2.02 2.11 | -0.01 0.15 -0.06 | 0.00 0.00 | 2.05 2.06", "Ga8 | -2.03 5.35 2.21 | 0.05 -0.15 -0.19 | 0.00 0.00 | 2.02 2.05", "O7 | -2.15 6.76 3.48 | 0.01 -0.06 -0.07 | 0.00 0.00 | -1.34 -1.34"]}, "curves_in_HSE06": {"columns": "x | Q in u½Å | the cell's energy in eV above its own minimum, of S_O–Li_i(+3) | of S_O–Li_i(+2). Brackets mark a point that the curve leaves out, as one charge's electrons are changing their state there or before it, and a dash one that wasn't obtained.", "points": ["-0.32 | -1.77 | 2.666 | –", "-0.25 | -1.41 | 1.453 | (3.656)", "-0.18 | -1.00 | 0.634 | (2.827)", "-0.12 | -0.68 | 0.259 | (2.435)", "0.00 | 0.00 | 0.000 | (2.016)", "0.14 | 0.79 | 0.216 | 1.475", "0.29 | 1.59 | 0.683 | 0.937", "0.43 | 2.38 | 1.223 | 0.547", "0.57 | 3.18 | 1.726 | 0.300", "0.71 | 3.97 | 2.115 | 0.149", "0.86 | 4.76 | 2.359 | 0.051", "1.00 | 5.56 | 2.515 | 0.000", "1.26 | 7.02 | (3.170) | 0.486", "1.41 | 7.86 | (4.339) | 1.628", "1.49 | 8.29 | (5.372) | 2.656"]}, "host_crystal": {"primitive_cell_Å": ["0.0000 3.0398 0.0000", "-1.3888 0.0000 5.6410", "6.1283 -1.5199 0.0022"], "supercell_matrix": [[-2, -2, -1], [-4, 1, 0], [1, -1, -2]], "nearest_image_Å": 12.6, "means_over_directions_in_r²SCAN": {"optical_permittivity": 3.78, "static_permittivity": 11.0, "mean_longitudinal_optical_phonon_meV": 80}, "masses_of_one_band_and_valley_in_HSE06": {"electron": {"density_of_states": 0.27, "harmonic_mean": 0.27}, "hole": {"density_of_states": 3.7, "harmonic_mean": 3.6}}}, "notes_on_the_results": {"notes_with_values_in_HSE06_unless_they_name_another_method": ["At the other charge's structure S_O–Li_i(+3) has a lower electronic state than the one whose values are given: by 0.28 eV in HSE06 (net spin 2 μB), 0.44 eV in DD-r²SCAN (net spin 2 μB), 0.46 eV in HISS (net spin 2 μB) and 0.11 eV in r²SCAN (net spin 2 μB).", "S_O–Li_i(+2) is never the lowest charge (a negative U), by at least 0.54 eV: +3 and +1 are equal at 1.32 eV from the valence band's edge.", "In the search for starts this pair at +3 and +2 lay above its separated parts at every Fermi level, so there it isn't bound, and would last only while they can't move.", "In HSE06, DD-r²SCAN, HISS and r²SCAN an atom moves by over 0.6 Å, so one straight vibration describes the change only roughly.", "In r²SCAN the relaxation energy of S_O–Li_i(+3) is from a calculated point that the curves leave out, where the carrier has partly spread. The extended curve passes above it, at 1.97 eV, since the spreading lowers that point and the extension can overshoot."]}, "run_times": ["HSE06 relaxation and search for lower electronic states in our DFT code, 3 runs (171 atoms): 33 to 47 s each on one H100.", "HSE06 in our DFT code: both charges' relaxations, the points of both curves, and the searches for lower electronic states (171 atoms): 299 s on one H100.", "HSE06 relaxation of the perfect supercell, and band edges in the primitive cell, in our DFT code (170 atoms): 19 s on one H200.", "HSE06 electron–phonon couplings with the band edges in our DFT code (171 atoms): 78 s on one H100.", "DD-r²SCAN in our DFT code: both charges' relaxations, the points of both curves, and the searches for lower electronic states (171 atoms): 412 s on one H100.", "DD-r²SCAN relaxation of the perfect supercell, and band edges in the primitive cell, in our DFT code (170 atoms): 17 s on one H200.", "HISS in our DFT code: both charges' relaxations, the points of both curves, and the searches for lower electronic states (171 atoms): 476 s on one H100.", "HISS relaxation of the perfect supercell, and band edges in the primitive cell, in our DFT code (170 atoms): 51 s on one H200.", "r²SCAN in our DFT code: both charges' relaxations, the points of both curves, and the searches for lower electronic states (171 atoms): 1,303 s on 32 vCPUs (AMD EPYC 9755).", "r²SCAN relaxation of the perfect supercell, and band edges in the primitive cell, in our DFT code (170 atoms): 20 s on 32 vCPUs (AMD EPYC)."]}